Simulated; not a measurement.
{"property": "formation energy and charge levels of a defect in a 2D semiconductor or insulator", "host": "monolayer MoSe₂ (2H)", "formula": "MoSe2", "defect": "an adatom of Be", "symbol": "Be_ad", "series": ["Adatoms on monolayer MoSe₂, with what is put in changing", "Monolayers with Be as an adatom, with the host changing"], "method": "Plane-wave PAW DFT in our DFT code, on a free-standing monolayer that repeats only in its plane, with no symmetry and no vibrations. r²SCAN+rVV10 made 107 rough relaxations in a cell of 48 sites at one k-point, from different sites, remade bonds, random moves and net spins, and from the lowest neutral shapes among 120 relaxations in a learned potential. The search had no starts from the learned potential PET-MAD. In 3,051 other cases its starts gave a neutral form over 0.1 eV (4% of a typical gap) below the other first starts' in 1.0%, and such a form of another defect in 2.4%. That test covered only neutral states. r²SCAN+rVV10 relaxed the lowest few at each charge in the main cell of 108 sites at Γ, and HSE06, which has no dispersion here, relaxed the lowest few of those, and each charge's shape at the next. r²SCAN+rVV10 also tried HSE06's lowest. rev-vdW-DF2 relaxed only r²SCAN+rVV10's lowest, or failing that HSE06's. Each of these three functionals has its own lattice, which is held. Forces were brought under 0.025 eV/Å. The charges from −2 to +2 were tried. The screened hybrid is a single point on HSE06's structure. It is r²SCAN with a share of exact exchange that follows the sheet's calculated screening, from 6% at short range to 100% at long range. Spin–orbit coupling is only in the values that name it, which are single points with any moment along the normal. Each listed charge's lowest state in the main cell was tested by our DFT code's search for lower electronic states. A charged cell is corrected to a lone defect by our own form of the dielectric-slab correction (after Komsa and others, Phys. Rev. X 4, 031044), with r²SCAN+rVV10's static polarisabilities and the far atoms' potentials.", "lab_check_and_known_error": "This kind missed its lab check for levels, sites and ionisation energies, and passed it for the type of doping. The levels were measured by tunnelling in Mo and W dichalcogenides on substrates, while these sheets are free, and are themselves uncertain by 0.1 to 0.35 eV. With spin–orbit shifts added, HSE06's one-electron levels missed 21 measured depths by 0.30 eV on average (14% of the gap, against a mark of 10%), mostly by being shallower, and ordered 87% of clearly different pairs rightly. Its charge transition levels missed 12 by 0.29 eV (15%), the screened hybrid's by 0.27 (14%), and both ordered only 55% rightly. HSE06 had the measured type of doping in 24 of 26 cases, and the site, shape or spin in 10 of 14, some of them measured on thicker crystals, and two hosts' ionisation energies missed by 3% on average. Before doubtful measurements were set aside those were 25 of 29, 10 of 15 and, for three hosts, 6%. No formation energy was checked against a measurement. In r²SCAN+rVV10, and mostly in Mo and W dichalcogenides, a cell about twice as large moved formation energies and levels by 0.02 eV on average (under 1% of the mean energy or gap), though a shallow carrier's can move by 0.2. In that functional VASP repeated 49 formation energies to 0.02 eV on average (0.7% of their mean size), and 99 levels to under 0.01 eV (0.3% of the gap). In 59 cases from across this kind, a search with three times the starts found an HSE06 state that was over 0.1 eV lower (4% of a typical gap) at 10 of 195 charges, by up to 0.85 eV, though at none in a Mo or W dichalcogenide.", "definitions": "A defect counts as named while its guests stay near their sites and no other atom leaves its own by most of a bond. Other defects of the same atoms, such as swaps, weren't searched in full. Charge transition levels are thermodynamic, between the lowest shapes and spins found at each charge, and include the weakly screened energy of charging a sheet in vacuum. Of the band gaps, only the screened hybrid's and G₀W₀'s have that energy too, so a level just beyond another method's edge (a negative depth) can be inside a free sheet's gap. The screened hybrid's depths can be a few tenths of an eV too large, as its gap is mostly wider than G₀W₀'s and lacks spin–orbit coupling. A substrate or a dielectric would narrow the gap, and make donors and acceptors shallower. A carrier spreads over the cell if its mean weight on the outer half of the atoms is over 60% of that on all. A charge that is only such a carrier isn't counted, and a method that doesn't hold a charge has no value for its levels. A defect that is positive at mid-gap acts as a donor, and one that is negative as an acceptor, while a neutral one may still be a deep trap. There two charges are given where a level lies within 0.1 eV, and a neutral defect's spread carrier counts as given up. The screening length is 2π times the in-plane polarisability. One-electron levels are Kohn–Sham eigenvalues above that method's valence band, aligned by the far atoms with no charge correction. They're among the ten bands on either side of the last filled one, less those that spread over the cell. Without spin or spin–orbit coupling each holds two electrons. HSE06's solid reservoirs have r²SCAN+rVV10's cells, which are scaled to its own minimum unless they hold layers, chains or molecules. In a limit that is rich in one of the host's elements, the monolayer sets the other's, and no further compound is considered. A method in which the monolayer is unstable against its elements has no such limits. Heights count from the bent sheet, and nearest atoms are in Å from the defect's middle, with z along the normal. Moments are Hirshfeld's. A small v is a vacancy.", "notes": ["In HSE06 and r²SCAN+rVV10 neutral Be_ad is metastable, since the same atoms are lower as another defect, which is described at the end. No barrier between them was calculated, and no other neutral value is of that form.", "In r²SCAN+rVV10 the level to the charge -2 lies well inside the conduction band, and isn't listed."], "host_values": {"lattice_constants_Å": {"HSE06": [3.281], "r²SCAN+rVV10": [3.304], "rev-vdW-DF2": [3.304]}, "bonds_in_HSE06_Å": {"Mo–Se": [2.51]}, "band_gap_eV": {"HSE06": 1.98, "screened hybrid": 2.44, "r²SCAN+rVV10": 1.57, "rev-vdW-DF2": 1.49, "r²SCAN+rVV10 with spin–orbit coupling": 1.46, "G₀W₀ from r²SCAN, on HSE06's structure": 2.18}, "valence_band_from_the_vacuum_eV": {"HSE06": -5.72, "screened hybrid": -5.99, "r²SCAN+rVV10": -5.58, "rev-vdW-DF2": -5.53, "r²SCAN+rVV10 with spin–orbit coupling": -5.48}, "static_screening_length_in_r²SCAN+rVV10_Å": 49.5, "carriers_trapped_by_the_perfect_sheet": {"about": "In the same cells and methods, the sheet with no defect was searched for a pair of holes or of electrons that traps itself, from joined atoms and broken bonds, and in HSE06 for a single carrier, from a few distortions. A positive depth means that they are lower trapped than in the band, and a negative one that the state is metastable. No barrier to trapping was calculated, and none of this was checked against a measurement.", "states": [{"carriers": "an electron", "structure_in_HSE06": "No bond is made or broken. The largest moment is 0.53 μB, on Mo.", "transition": "(0/-1)", "below_the_conduction_band_eV": {"HSE06": -0.29, "screened hybrid": -0.07}}]}, "formation_energy_eV_per_formula_unit": {"HSE06": -2.31, "r²SCAN+rVV10": -2.05, "rev-vdW-DF2": -1.85}}, "formation_energy_when_neutral_eV": {"caution": "Some of these results are doubtful; see the notes after them.", "from hcp Be": {"HSE06": 2.5, "r²SCAN+rVV10": 2.51, "rev-vdW-DF2": 2.46}, "notes_on_the_results": {"caution": ["At the charge 0 the same atoms were 0.2 eV lower as another defect, in HSE06, which isn't counted."]}}, "energy_released_as_the_free_neutral_atom_joins_the_sheet_eV": {"HSE06": 1.2, "r²SCAN+rVV10": 1.37, "rev-vdW-DF2": 1.17}, "charge_with_the_Fermi_level_at_mid_gap": {"HSE06": "+1 or 0", "screened hybrid": "+1", "r²SCAN+rVV10": "+1", "rev-vdW-DF2": "+1"}, "charges_stable_within_the_gap": {"HSE06": [2, 1, 0], "screened hybrid": [2, 1, 0, -1]}, "charge_transition_levels": [{"transition": "(+2/+1)", "from_the_vacuum_eV": {"HSE06": -5.46, "screened hybrid": -5.52, "r²SCAN+rVV10": -5.56, "rev-vdW-DF2": -5.55, "r²SCAN+rVV10 with spin–orbit coupling": -5.55}, "above_the_valence_band_eV": {"HSE06": 0.27, "screened hybrid": 0.46, "r²SCAN+rVV10": 0.02, "rev-vdW-DF2": -0.01, "r²SCAN+rVV10 with spin–orbit coupling": -0.07}, "below_the_conduction_band_eV": {"HSE06": 1.71, "screened hybrid": 1.97, "r²SCAN+rVV10": 1.55, "rev-vdW-DF2": 1.51, "r²SCAN+rVV10 with spin–orbit coupling": 1.54}}, {"transition": "(+1/0)", "caution": "Some of these results are doubtful; see the notes after them.", "from_the_vacuum_eV": {"HSE06": -4.65, "screened hybrid": -4.58, "r²SCAN+rVV10": -4.6, "rev-vdW-DF2": -4.68, "r²SCAN+rVV10 with spin–orbit coupling": -4.6}, "above_the_valence_band_eV": {"HSE06": 1.07, "screened hybrid": 1.4, "r²SCAN+rVV10": 0.98, "rev-vdW-DF2": 0.86, "r²SCAN+rVV10 with spin–orbit coupling": 0.88}, "below_the_conduction_band_eV": {"HSE06": 0.91, "screened hybrid": 1.03, "r²SCAN+rVV10": 0.59, "rev-vdW-DF2": 0.64, "r²SCAN+rVV10 with spin–orbit coupling": 0.58}, "notes_on_the_results": {"caution": ["At the charge 0 the same atoms were 0.2 eV lower as another defect, in HSE06, which isn't counted."]}}, {"transition": "(0/-1)", "caution": "Some of these results are doubtful; see the notes after them.", "from_the_vacuum_eV": {"HSE06": -3.69, "screened hybrid": -3.71, "r²SCAN+rVV10": -3.79, "rev-vdW-DF2": -3.82, "r²SCAN+rVV10 with spin–orbit coupling": -3.79}, "above_the_valence_band_eV": {"HSE06": 2.04, "screened hybrid": 2.27, "r²SCAN+rVV10": 1.79, "rev-vdW-DF2": 1.72, "r²SCAN+rVV10 with spin–orbit coupling": 1.69}, "below_the_conduction_band_eV": {"HSE06": -0.06, "screened hybrid": 0.16, "r²SCAN+rVV10": -0.22, "rev-vdW-DF2": -0.22, "r²SCAN+rVV10 with spin–orbit coupling": -0.23}, "notes_on_the_results": {"caution": ["At the charge 0 the same atoms were 0.2 eV lower as another defect, in HSE06, which isn't counted."]}}], "agreement_of_the_methods": "HSE06, r²SCAN+rVV10 and rev-vdW-DF2 agree on the sign of the formation energy from the elements, and span 0.05 eV, or 2% of the largest. HSE06, screened hybrid, r²SCAN+rVV10 and rev-vdW-DF2 agree on its charge at mid-gap, though a level lies close to there. From the vacuum, the 4 functionals' (+2/+1) levels span 0.10 eV, or 5% of HSE06's gap. From the vacuum, the 4 functionals' (+1/0) levels span 0.10 eV, or 5% of HSE06's gap. From the vacuum, the 4 functionals' (0/-1) levels span 0.13 eV, or 7% of HSE06's gap.", "states": [{"charge": 2, "method": "HSE06", "net_spin_μB": 0, "structure": "One Be lies 1.62 Å from the sheet's middle plane, in a hollow, with 3 Se at 2.07 Å and 3 Mo at 2.49 Å.", "Bader_charges_e": ["Be +1.50"], "one_electron_levels_in_the_gap_eV": {"HSE06": ["1.62: empty, 56% on Mo, 33% on Se, 12% on Be", "1.73 (×2): empty, 73% on Mo, 24% on Se", "1.87 (×2): empty, 63% on Mo, 35% on Se"], "r²SCAN+rVV10 with spin–orbit coupling": ["1.12 (×2): empty", "1.20 (×4): empty", "1.32 (×4): empty", "1.46 (×2): empty"]}, "charge_correction_eV": 2.9, "nearest_atoms": ["Be 0.00 0.00 1.73", "Se 1.79 1.03 1.87", "Se -1.79 1.03 1.87", "Se 0.00 -2.07 1.87", "Mo 1.67 -0.96 0.15", "Mo 0.00 1.93 0.15", "Mo -1.67 -0.96 0.15", "Se 1.63 0.94 -1.50", "Se -1.63 0.94 -1.50", "Se 0.00 -1.88 -1.50", "Se 0.00 3.85 1.74", "Se 3.34 -1.93 1.74", "Se -3.34 -1.93 1.74"], "next_states_found": [{"higher_by_eV": {"HSE06": 0.19}, "net_spin_μB": 0, "structure": "One Be lies 0.77 Å beyond the sheet's outer plane of atoms, in line with a site of Mo along the normal, with 3 Se at 2.11 Å and 1 Mo at 2.43 Å."}]}, {"charge": 1, "method": "HSE06", "net_spin_μB": 1, "structure": "One Be lies 0.79 Å beyond the sheet's outer plane of atoms, in line with a site of Mo along the normal, with 3 Se at 2.12 Å and 1 Mo at 2.42 Å.", "largest_moments_μB": ["Be 0.23", "Mo 0.22", "Mo 0.06", "Mo 0.06", "Mo 0.06", "Mo 0.06", "Mo 0.06"], "Bader_charges_e": ["Be +1.47"], "one_electron_levels_in_the_gap_eV": {"HSE06": ["0.90: up, filled, 48% on Mo, 29% on Se, 23% on Be", "1.95 (×2): up, empty, 60% on Mo, 37% on Se", "1.71: down, empty, 54% on Mo, 30% on Se, 16% on Be"], "r²SCAN+rVV10 with spin–orbit coupling": ["0.70: filled", "1.27: empty", "1.44 (×2): empty"]}, "charge_correction_eV": 0.75, "nearest_atoms": ["Be 0.00 0.00 2.50", "Se 0.00 1.99 1.78", "Se 1.73 -1.00 1.78", "Se -1.72 -1.00 1.78", "Mo 0.00 0.00 0.08"], "next_states_found": [{"higher_by_eV": {"HSE06": 0.15}, "net_spin_μB": 1, "structure": "One Be lies 0.01 Å beyond the sheet's outer plane of atoms, in a hollow, with 3 Se at 2.03 and 2.08 (×2) Å and 3 Mo at 2.52 Å."}]}, {"charge": 0, "method": "HSE06", "net_spin_μB": 0, "structure": "One Be lies 0.26 Å beyond the sheet's outer plane of atoms, in a hollow, with 3 Se at 2.01 and 2.20 (×2) Å and 1 Mo at 2.23 Å. Of the host's atoms, these have drawn apart: Mo–Se from 2.51 to 3.59 Å.", "Bader_charges_e": ["Be +1.57"], "one_electron_levels_in_the_gap_eV": {"HSE06": ["0.39: filled, 59% on Mo, 32% on Se, 9% on Be"], "r²SCAN+rVV10 with spin–orbit coupling": ["0.42 (×2): filled"]}, "nearest_atoms": ["Be 0.00 0.00 1.96", "Se 0.00 1.99 2.27", "Se 1.66 -1.41 1.64", "Se -1.66 -1.41 1.64", "Mo 0.00 -0.63 -0.18", "Mo 1.61 2.43 0.18", "Mo -1.62 2.43 0.18", "Se 3.31 1.45 1.73", "Se -3.31 1.45 1.73", "Se 0.00 1.46 -1.49", "Mo 3.30 -0.43 0.03", "Mo -3.30 -0.42 0.03"], "next_states_found": [{"higher_by_eV": {"HSE06": 0.12}, "net_spin_μB": 0, "structure": "One Be lies 0.74 Å beyond the sheet's outer plane of atoms, in line with a site of Mo along the normal, with 3 Se at 2.10 Å and 1 Mo at 2.35 Å."}, {"higher_by_eV": {"HSE06": 0.17}, "net_spin_μB": 2, "structure": "One Be lies 0.67 Å beyond the sheet's outer plane of atoms, in line with a site of Mo along the normal, with 3 Se at 2.09 (×2) and 2.14 Å and 1 Mo at 2.38 Å."}]}, {"charge": -1, "method": "HSE06", "net_spin_μB": 1, "structure": "One Be lies 0.17 Å beyond the sheet's outer plane of atoms, in a hollow, with 3 Se at 2.02 and 2.20 (×2) Å and 1 Mo at 2.21 Å. Of the host's atoms, these have drawn apart: Mo–Se from 2.51 to 3.67 Å.", "largest_moments_μB": ["Mo 0.19", "Mo 0.19", "Mo 0.19", "Mo 0.19", "Mo 0.17"], "Bader_charges_e": ["Be +1.57"], "one_electron_levels_in_the_gap_eV": {"HSE06": ["0.04: up, filled, 71% on Mo, 28% on Se", "0.40: up, filled, 60% on Mo, 29% on Se, 10% on Be", "1.32: up, filled, 65% on Mo, 33% on Se", "0.10: down, filled, 70% on Mo, 28% on Se", "0.24: down, filled, 70% on Mo, 29% on Se", "0.44: down, filled, 60% on Mo, 30% on Se, 11% on Be", "1.96: down, empty, 69% on Mo, 30% on Se"], "r²SCAN+rVV10 with spin–orbit coupling": ["0.03: filled", "0.08: filled", "0.16: filled", "0.48: filled", "0.53: filled", "1.20: filled"]}, "charge_correction_eV": 0.72, "nearest_atoms": ["Be 0.00 0.00 1.87", "Se 0.00 2.00 2.21", "Se 1.71 -1.37 1.70", "Se -1.71 -1.37 1.70", "Mo 0.00 -0.77 -0.20", "Mo 1.65 2.52 0.17", "Mo -1.65 2.52 0.17", "Se 0.00 1.44 -1.40", "Se 3.32 1.52 1.73", "Se -3.32 1.52 1.73", "Mo 3.32 -0.35 0.03", "Mo -3.32 -0.35 0.03"], "next_states_found": [{"higher_by_eV": {"HSE06": 0.12}, "net_spin_μB": 1, "structure": "One Be lies 0.71 Å beyond the sheet's outer plane of atoms, in line with a site of Mo along the normal, with 3 Se at 2.11 Å and 1 Mo at 2.34 Å."}]}], "lowest_neutral_shapes_of_the_search": [{"method": "r²SCAN+rVV10, roughly, in the small cell", "above_the_lowest_eV": 0.0, "net_spin_μB": 0, "structure": "One Be lies 0.27 Å beyond the sheet's outer plane of atoms, in a hollow, with 3 Se at 2.02 and 2.20 (×2) Å and 1 Mo at 2.25 Å. Of the host's atoms, these have drawn apart: Mo–Se from 2.53 to 3.60 Å."}, {"method": "r²SCAN+rVV10, roughly, in the small cell", "above_the_lowest_eV": 0.02, "net_spin_μB": 0, "structure": "One Be lies 0.76 Å beyond the sheet's outer plane of atoms, in line with a site of Mo along the normal, with 3 Se at 2.11 Å and 1 Mo at 2.40 Å."}, {"method": "r²SCAN+rVV10, roughly, in the small cell", "above_the_lowest_eV": 0.12, "net_spin_μB": 0, "structure": "One Be lies 1.59 Å from the sheet's middle plane, in a hollow, with 3 Se at 2.03, 2.12 and 2.30 Å and 3 Mo at 2.36, 2.49 and 2.83 Å. Of the host's atoms, these have drawn apart: Mo–Se from 2.53 to 3.49 Å."}, {"method": "r²SCAN+rVV10, roughly, in the small cell", "above_the_lowest_eV": 0.12, "net_spin_μB": 0, "structure": "One Be lies 0.01 Å beyond the sheet's outer plane of atoms, in a hollow, with 3 Se at 2.09 Å and 3 Mo at 2.49 (×2) and 2.54 Å."}], "the_same_neutral_atoms_as_another_defect": {"lower_by_eV": {"HSE06": 0.21, "r²SCAN+rVV10": 0.15}, "method": "HSE06", "net_spin_μB": 2, "structure": "One Be lies 1.06 Å from the sheet's middle plane, in a hollow, with 3 Se at 2.12 Å and 3 Mo at 2.35 Å."}, "run_times": ["r²SCAN+rVV10 single point in our DFT code (48 atoms): 16 s on 4 vCPUs (AMD EPYC).", "r²SCAN+rVV10 rough relaxations of the search, up to eight in turn, in our DFT code, 19 runs (49 atoms): 177 to 2,761 s each on 4 vCPUs (AMD EPYC 9755, AMD EPYC 9845).", "relaxations with a learned potential, and not DFT (49 atoms): 9 s on one shared H100.", "r²SCAN+rVV10 single point in our DFT code, 6 runs (108 to 109 atoms): 37 to 204 s each on 16 vCPUs (AMD EPYC, AMD EPYC 9755, Intel Xeon 6975P-C).", "r²SCAN+rVV10 relaxation in our DFT code, 17 runs (109 atoms): 98 to 1,078 s each on 16 vCPUs (AMD EPYC 9755, Intel Xeon 6975P-C, Intel Xeon Platinum 8259CL, Intel Xeon Platinum 8488C).", "HSE06 single point in our DFT code (108 atoms): 18 s on one H200.", "HSE06 relaxation in our DFT code, 14 runs (109 atoms): 13 to 41 s each on one H100.", "r²SCAN+rVV10 search for a lower electronic state in our DFT code, 7 runs (109 atoms): 504 to 1,080 s each on 16 vCPUs (AMD EPYC 9755).", "HSE06 search for a lower electronic state in our DFT code, 5 runs (109 atoms): 44 to 71 s each on one H100.", "screened hybrid single point in our DFT code (108 atoms): 23 s on one H200.", "screened hybrid single point with a search for a lower electronic state in our DFT code, 4 runs (109 atoms): 43 to 125 s each on one H100.", "rev-vdW-DF2 single point in our DFT code (108 atoms): 30 s on 16 vCPUs (AMD EPYC).", "rev-vdW-DF2 relaxation with a search for a lower electronic state in our DFT code, 4 runs (109 atoms): 131 to 434 s each on 16 vCPUs (AMD EPYC 9755).", "r²SCAN+rVV10 spin–orbit single point in our DFT code (108 atoms): 14 s on one H200.", "r²SCAN+rVV10 spin–orbit single point with a search for a lower electronic state in our DFT code, 4 runs (109 atoms): 20 to 59 s each on one H100."]}